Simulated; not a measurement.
{"formula": "Hg2RuBr8", "space_group": "P-1", "property": "relaxed structure and formation energy", "method": {"name": "r²SCAN+rVV10", "program": "dft", "known_error": "On layered crystals in our tests, it missed measured formation enthalpies by 0.08 eV per atom and volumes by 1.9% on average. Its competing phases and elements may have used any of our builds. Put on one zero, their energies agreed within 0.13 meV per atom in nine of ten, but about one magnetic run in fifty ended in another state."}, "notes": ["The values with spin–orbit coupling rest on a further run, with no atom moved and the spins started along c. All the others leave it out.", "The hull is built from a list of measured and predicted phases of these elements, in the same method. Most of those were relaxed by a learned potential and then loosely by DFT, which in a few left the potential's cell as it was.", "In our tests the cohesive energies of 22 transition metals missed by 0.4 eV per atom on average, and a compound carries its elements' errors in proportion.", "A label such as Br1 counts that element's sites, in the structure's order.", "The formation energy is relative to solid Hg, hcp Ru and solid Br₂.", "Our list of phases has no other structure of this formula, so none was compared.", "Its gap is called direct or indirect in the zone of the magnetic cell, which is twice as large as the crystal's primitive cell and folds its bands.", "Without a U, the gap in r²SCAN+rVV10 of a compound with moments on an open d shell can be several times too narrow.", "The magnetic orders were compared without spin–orbit coupling, which is strong on Ru, and can change which is lowest.", "r²SCAN+rVV10 can choose the wrong magnetic order, or give one to a crystal that really has none."], "structure": {"cell": {"a": 6.757, "b": 7.156, "c": 7.399, "alpha": 113.19, "beta": 90.44, "gamma": 90.16}, "sites": [["Hg", "2i", 0.476, 0.7268, 0.7218], ["Ru", "1a", 0, 0, 0], ["Br", "2i", 0.1412, 0.6529, 0.8947], ["Br", "2i", 0.1565, 0.0971, 0.3268], ["Br", "2i", 0.2977, 0.1144, 0.8721], ["Br", "2i", 0.3519, 0.6298, 0.3436]], "relaxed_in": "r²SCAN+rVV10", "before_relaxation": {"source": "a calculated one from the Alexandria database", "space_group": "C2/m", "cell": {"a": 15.638, "b": 7.695, "c": 6.895, "beta": 93.83}, "sites": [["Hg", "4i", 0.1727, 0, 0.6361], ["Ru", "2a", 0, 0, 0], ["Br", "4i", 0.1377, 0, 0.1959], ["Br", "4i", 0.33, 0, 0.5926], ["Br", "8j", 0.0591, 0.2276, 0.7826]]}}, "values": {"formation_energy_eV_per_atom": -0.433, "energy_above_hull_meV_per_atom": 19, "cohesive_energy_eV_per_atom": 2.25, "band_gap_eV": 0.41, "gap_is_direct": false, "least_direct_gap_eV": 0.43, "density_g_per_cm3": 5.76, "volume_Å3_per_atom": 29.89, "magnetic_order": "antiferromagnetic", "kind_of_order_is_decided_in_this_method": true, "net_moment_μB_per_formula_unit": 0.0, "formation_energy_with_spin_orbit_eV_per_atom": -0.429, "band_gap_with_spin_orbit_eV": 0.38, "dimensions_of_bonding": 2, "is_polar": false, "nearest_neighbours_Å": {"Ru–Br": 2.47, "Hg–Br": 2.67}, "neighbours": {"Hg": "6 Br at 2.67 to 3.14 Å [HgBr₆ octahedron, uneven bonds, angles 72 to 102°]", "Ru": "6 Br (2 at 2.47, 2 at 2.49 and 2 at 2.50 Å) [RuBr₆ octahedron]", "Br1": "1 Ru at 2.49 Å and 1 Hg at 2.76 Å (Ru–Br–Hg 97°)", "Br2": "1 Ru at 2.47 Å and 1 Hg at 2.87 Å (Ru–Br–Hg 102°)", "Br3": "1 Ru at 2.50 Å and 2 Hg at 2.83 and 3.14 Å", "Br4": "2 Hg at 2.67 and 2.73 Å (84° apart)"}, "shortest_distances_of_other_pairs_Å": {"Hg–Hg": 3.61, "Hg–Ru": 3.92}, "lowest_mixture_of_other_formulas": [{"formula": "HgBr2", "space_group": "Cmc2_1", "share_of_atoms": 0.545, "formation_energy_eV_per_atom": -0.542, "structure_is_from": "the Materials Project"}, {"formula": "RuBr4", "space_group": "Pbca", "share_of_atoms": 0.455, "formation_energy_eV_per_atom": -0.344, "structure_is_by_analogy": true}], "energy_above_that_mixture_meV_per_atom": 19}, "notes_on_the_results": {"notes": ["DFT reaches this structure both by itself and after a learned potential has taken the relaxation's first steps. No distortion of lower symmetry was looked for, except any that an order of spins or orbitals brings, so the crystal may be unstable against one.", "The crystal's relaxation began in space group C2/m with 11 atoms in the primitive cell, and didn't keep that symmetry.", "Through its 6 Br, Hg shares edges with 2 Hg and 2 Ru. Through its 6 Br, Ru shares edges with 4 Hg.", "The strongest bonds, judged by their lengths, form layers, and the shortest contact between those is Br–Br at 3.65 Å.", "Spin–orbit coupling changes the gap by at most a third, and on average narrows the direct gaps by under a third of the least one, so the bands are taken not to be inverted by it."]}, "run_times": {"relaxation_and_ground_state": ["The learned potential PET-MAD, first guess at the structure, which DFT may not use (11 atoms): 14 s on 4 vCPUs (AMD EPYC).", "r²SCAN+rVV10 single point, 3 runs (11 atoms): from 17 s (50 k-points, light settings) to 49 s (30 k-points, spin-polarised) on 4 vCPUs (Intel Xeon), summing to 88 s.", "r²SCAN+rVV10 single point, 29 runs (spin-polarised): from 6 s (11 atoms, 50 k-points, light settings) to 32 s (22 atoms, 64 k-points, light settings) on 16 vCPUs (Intel Xeon), summing to 7.3 min.", "r²SCAN+rVV10 relaxation, 9 runs (spin-polarised): from 9 s (11 atoms, 36 k-points, 2 steps) to 2.5 min (22 atoms, 64 k-points, 14 steps) on 16 vCPUs (Intel Xeon), summing to 8.5 min.", "r²SCAN+rVV10 single point with band energies, 3 runs (22 atoms, spin-polarised): from 22 s (18 k-points, bands at 14 k-points) to 62 s (60 k-points, bands at 141 k-points) on 16 vCPUs, summing to 2.2 min.", "r²SCAN+rVV10+SOC single point with band energies, 2 runs (22 atoms, 18 k-points): 33 s (bands at 14 k-points) and 77 s (with a search for the band edges over many further k-points) on 16 vCPUs.", "Together these used 5.4 vCPU-hours."]}}